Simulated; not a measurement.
{"formula": "Rb2VO3", "space_group": "Cmcm", "property": "relaxed structure and formation energy", "method": {"name": "r²SCAN+U (U = 1 eV on V)", "program": "dft", "known_error": "On oxides and halides with a U in our tests, it missed measured formation enthalpies by 0.03 eV per atom and volumes by 1% on average. Its competing phases and elements may have used any of our builds. Put on one zero, their energies agreed within 0.13 meV per atom in nine of ten, but about one magnetic run in fifty ended in another state."}, "notes": ["A learned potential took the relaxation's first steps, and DFT finished it. No distortion of lower symmetry was looked for, except any that an order of spins or orbitals brings, so the crystal may be unstable against one.", "The hull is built from a list of measured and predicted phases of these elements, in the same method. Most of those were relaxed by a learned potential and then loosely by DFT, which in a few left the potential's cell as it was.", "The energies of the metals with a U, and of O₂, F₂ and Cl₂, each have a shift that is fitted to measured formation enthalpies.", "A label such as O1 counts that element's sites, in the structure's order.", "The formation energy is relative to bcc Rb, V's fitted energy and O₂'s fitted energy.", "Our list of phases has no other structure of this formula, so none was compared.", "In our tests on six oxides and oxyhalides of Ti or V with one d electron, the gap in r²SCAN with a U was 0.1 to 0.7 eV too narrow in three, but about 0.8 too wide in the three whose measured gaps are only 0.1 to 0.2 eV.", "r²SCAN+U can choose the wrong magnetic order, or give one to a crystal that really has none.", "A U can give moments to a compound with one d electron that really has none, as it does the metal SrVO₃, and VO₂, whose ions really pair."], "caution": "Some of these results are doubtful; see the notes after them.", "values": {"formation_energy_eV_per_atom": -2.255, "energy_above_hull_meV_per_atom": 20, "band_gap_eV": 1.94, "gap_is_direct": false, "least_direct_gap_eV": 1.95, "density_g_per_cm3": 4.39, "volume_Å3_per_atom": 17.03, "magnetic_order": "ferromagnetic", "kind_of_order_is_decided_in_this_method": false, "net_moment_μB_per_formula_unit": 1.0, "dimensions_of_bonding": 3, "is_polar": false, "nearest_neighbours_Å": {"V–O": 1.71, "Rb–O": 2.86}, "neighbours": {"Rb": "7 O at 2.86 to 3.21 Å [1 more O at 3.69 Å]", "V": "5 O (1 at 1.71 and 4 at 1.94 Å) [VO₅ square pyramid]", "O1": "1 V at 1.71 Å and 6 Rb (2 at 2.95 and 4 at 3.21 Å)", "O2": "2 V at 1.94 Å (101° apart) and 4 Rb (2 at 2.86 and 2 at 2.90 Å)"}, "shortest_distances_of_other_pairs_Å": {"V–V": 2.99, "Rb–Rb": 3.39, "Rb–V": 3.51}, "lowest_mixture_of_other_formulas": [{"formula": "Rb3VO4", "space_group": "Pnma", "share_of_atoms": 0.889, "formation_energy_eV_per_atom": -2.294, "structure_is_from": "Alexandria"}, {"formula": "VO", "space_group": "Pmmn", "share_of_atoms": 0.111, "formation_energy_eV_per_atom": -2.125, "structure_is_from": "the Materials Project"}], "energy_above_that_mixture_meV_per_atom": 20}, "structure": {"cell": {"a": 10.349, "b": 7.274, "c": 5.429}, "sites": [["Rb", "8g", 0.1639, 0.1536, 0.25], ["V", "4c", 0, 0.5868, 0.25], ["O", "4c", 0, 0.8222, 0.25], ["O", "8e", 0.3815, 0, 0]], "relaxed_in": "r²SCAN+U (U = 1 eV on V)", "before_relaxation": {"source": "a calculated one from the Open Quantum Materials Database", "space_group": "Cmcm", "cell": {"a": 10.339, "b": 7.272, "c": 5.494}, "sites": [["Rb", "8g", 0.1638, 0.1531, 0.25], ["V", "4c", 0, 0.5864, 0.25], ["O", "4c", 0, 0.827, 0.25], ["O", "8e", 0.379, 0, 0]]}}, "notes_on_the_results": {"notes": ["Through its 5 O, V shares edges with 2 V. That count leaves out Rb.", "The relaxed crystal is itself among the listed phases, one from OQMD.", "The magnetic order is undecided, since the lowest states are too close to rank with confidence.", "The gap depends on the order: in r²SCAN+U and on the same k-points, another state, with opposed spins and no net moment, has a gap that is 0.06 eV wider.", "Occupations of the d shells' natural orbitals, out of 1 for each spin, with U = 1 eV on V: V, majority 0.97, 0.34, 0.31, 0.29, 0.28 and minority 0.28 × 2, 0.23 × 2, 0.10.", "The electrons with a U may settle in several states, and this is the lowest that a search found in this cell.", "The band gap is indirect, from a point near k = (0, 0, 0.43) to the zone-boundary point k = (1, 0, 0). Both edges of the gap belong to the majority spin. The least direct gap within one spin lies at the zone-boundary point k = (1, 0, 0). Here k is in the reciprocal axes of the conventional cell."]}, "run_times": {"relaxation_and_ground_state": ["The learned potential PET-OMat, first guess at the structure, which DFT may not use (12 atoms): 8 s on 4 vCPUs (Intel Xeon).", "r²SCAN+U single point, 6 runs (spin-polarised): from 6 s (12 atoms, 75 k-points) to 26 s (24 atoms, 96 k-points) on 4 vCPUs, summing to 74 s.", "r²SCAN+U search for the lowest filling of the orbitals, 2 runs (12 atoms, 3×3×3 k-mesh, spin-polarised, light settings): 10 to 11 s each on 4 vCPUs.", "r²SCAN+U relaxation (12 atoms, 75 k-points, spin-polarised, 5 steps): 22 s on 4 vCPUs (Intel Xeon 6975P-C).", "r²SCAN+U single point, 8 runs (light settings): from 12 s (12 atoms, 72 k-points, spin-polarised) to 68 s (24 atoms, 36 k-points, spin-polarised) on 4 vCPUs (Intel Xeon), summing to 3.5 min.", "r²SCAN+U single point, 6 runs (spin-polarised, light settings): from 10 s (24 atoms, 32 k-points) to 42 s (48 atoms, 24 k-points) on 16 vCPUs (Intel Xeon), summing to 97 s.", "r²SCAN+U single point with band energies, 3 runs (12 atoms, 192 k-points, spin-polarised): from 16 s (bands at 24 k-points) to 27 s (bands at 8 k-points) on 4 vCPUs, summing to 65 s.", "Together these used 53 vCPU-minutes."]}}